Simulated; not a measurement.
{"formula": "C6H16Cl4N2O4Pd", "space_group": "P-1", "property": "refractive index and optical absorption", "method": {"name": "r²SCAN+rVV10 by independent particles, moved to HSE06's gap, without excitons, local fields, phonons or spin–orbit coupling", "program": "dft", "known_error": "In our tests on three crystals of molecules or rare-gas atoms the refractive index was 6 to 9% too high, partly because their relaxed cells are denser than the measured ones."}, "notes": ["If this gap lies between the filled and the empty d levels of Pd, excitations within that shell can absorb light far below it.", "The onsets rest on HSE06's gap, which is too narrow in such crystals, and leave out excitons, which lower a real edge and so take back much of that error, or reverse it. In our two tests, that gap lay 0.3 and 0.4 eV above the measured edge of absorption.", "Coordinates of k are in the reciprocal axes of the conventional cell.", "The remaining notes are on the crystal's structure and ground state.", "In a crystal of molecules, the gap in r²SCAN+rVV10 was typically 35 to 45% narrower than by G₀W₀ in our tests."], "caution": "Some of these results are doubtful; see the notes after them.", "structure": {"cell": {"a": 6.373, "b": 7.295, "c": 8.471, "alpha": 80.38, "beta": 84.49, "gamma": 68.14}, "sites": [["N", "2i", 0.3285, 0.2616, 0.1469], ["H", "2i", 0.1017, 0.847, 0.4534], ["H", "2i", 0.0858, 0.4791, 0.2695], ["H", "2i", 0.2129, 0.2658, 0.0683], ["H", "2i", 0.3169, 0.3779, 0.5205], ["H", "2i", 0.4169, 0.3485, 0.0921], ["H", "2i", 0.4452, 0.1171, 0.1677], ["H", "2i", 0.4601, 0.4556, 0.3479], ["H", "2i", 0.4666, 0.8023, 0.5798], ["Pd", "1a", 0, 0, 0], ["C", "2i", 0.1144, 0.1853, 0.3832], ["C", "2i", 0.2176, 0.3327, 0.2988], ["C", "2i", 0.3938, 0.3414, 0.404], ["O", "2i", 0.0508, 0.7388, 0.5164], ["O", "2i", 0.1935, 0.0096, 0.3613], ["Cl", "2i", 0.1911, 0.6842, 0.9298], ["Cl", "2i", 0.2264, 0.1301, 0.8212]], "relaxed_in": "r²SCAN+rVV10", "starting_structure": "a measured one from the Crystallography Open Database"}, "values": {"refractive_index_at_long_wavelengths": 1.67, "electronic_permittivity": 2.78, "refractive_index_at_589_nm": 1.7, "refractive_index_at_589_nm_by_polarisation": {"at 37° from c": 1.57, "at 44° from a": 1.74, "at 41° from b": 1.77}, "birefringence_at_long_wavelengths": 0.181, "birefringence_at_589_nm": 0.201, "abbe_number": 33, "onset_of_direct_absorption_at_1_per_μm_eV": 3.72, "onset_above_band_gap_eV": 0.16, "onset_of_direct_absorption_at_10_per_μm_eV": 4.93, "direct_absorption_at_589_nm_per_μm": 0, "efficiency_of_an_ideal_solar_cell_0.5_μm_thick_by_direct_absorption_percent": 0.4}, "ground_state": {"method": "r²SCAN+rVV10", "program": "dft", "energy_above_hull_meV_per_atom": 107, "magnetic_order": "none"}, "notes_on_the_results": {"notes": ["Every transition is moved up by 1.43 eV, which makes the least direct gap 3.59 eV, as in HSE06. The band gap in HSE06 is 3.56 eV, and without phonons nothing is absorbed between the two.", "The transition across r²SCAN+rVV10's least direct gap, at the zone-boundary point k = (0.5, 0.5, 0), is forbidden or nearly so: its Kane energy 2|p|²/m is under 0.01 eV. The first transition at that point whose mean Kane energy is 1 eV or more lies 2.47 eV higher.", "Some polarisation reaches 1 per μm at 3.65 eV, but from 4.16 to 4.52 eV none does, and only at 5.64 eV do they all. The first polarisation lies nearly perpendicular to the ac plane and the last at 37° from c, 82° apart. In between, the strongest absorption falls back to 0.00 per μm, at 4.31 eV.", "Up to 11 eV, the mean ε₂, smoothed by 0.1 eV, has peaks of 2.1 at 5.0 eV, 4.5 at 6.3 eV and 2.6 at 8.6 eV.", "Spin–orbit coupling, which is left out, narrows the band gap by 0.07 eV, and may move the onsets by as much.", "A weaker band lies below the main absorption, and the onset at 1 per μm may be either's.", "The remaining notes are on the crystal's structure and ground state.", "Its volume ends 6% smaller than in the measured structure from which it began. The calculation leaves out thermal and zero-point expansion."]}, "run_times": {"this_property": ["HSE06 single point with band energies (33 atoms, 36 k-points, bands at 7 k-points): 24 s on 16 vCPUs (AMD EPYC).", "r²SCAN+rVV10 single point with independent-particle optics (33 atoms, 60 k-points, 150 bands, k·p interpolation between the k-points): 18 s on 16 vCPUs (AMD EPYC).", "r²SCAN+rVV10 single point with independent-particle optics (33 atoms, 60 k-points, 1 k-point for the optics, 49 empty bands): 17 s on 16 vCPUs (AMD EPYC).", "Together these used 16 vCPU-minutes."]}}